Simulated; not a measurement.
{"formula": "Hg2PBr", "space_group": "Pmma", "property": "one free layer's structure and bands, and the energy to peel it off the crystal", "method": {"name": "r²SCAN+rVV10, with HSE06 for the gap that is marked so", "program": "dft", "known_error": "In our tests its exfoliation energies lay within the wide scatter of measurements for three crystals and 35% under the one measurement for a fourth, the gaps of 11 monolayers were on average a fifth narrower than tunnelling spectra give on a substrate (which itself narrows them), and the ionisation energies of three dichalcogenides were within 0.15 eV of the usual values on a substrate, so that with the narrow gaps their affinities came out 0.4 to 0.6 eV too large, while wide-gap BN's ionisation energy was 1.5 eV too small. Those tests were all without HSE06."}, "notes": ["The layer's other figures leave out spin–orbit coupling.", "The layer was relaxed with about 14 Å of vacuum between its images, keeping its symmetry, and wasn't tested for distortions or unstable vibrations. Its cell is converged to about 0.3% by its stress, with any steps made between relaxations in fixed cells.", "The space group and the ground state are the bulk crystal's, as are the sizes of the errors in the later notes, though their warnings about the method hold for the layer too.", "The remaining notes are on the crystal's structure and ground state.", "The gap in r²SCAN+rVV10 is typically 20 to 30% too narrow, by our tests."], "caution": "Some of these results are doubtful; see the notes after them.", "structure": {"free_layer": {"layer_group_in_its_standard_setting": "pmma", "cell": {"a": 4.359, "b": 7.306, "gamma": 90.0}, "columns": ["element", "x", "y", "height_Å"], "atoms": [["Hg", 0.5, 0.75, -2.824], ["Hg", 0.0, 0.0, 0.0], ["Hg", 0.0, 0.5, 0.0], ["Hg", 0.5, 0.25, 2.824], ["P", 0.0, 0.75, -1.551], ["P", 0.0, 0.25, 1.551], ["Br", 0.5, 0.75, -5.292], ["Br", 0.5, 0.25, 5.292]], "relaxed_in": "r²SCAN+rVV10"}, "bulk_crystal": {"cell": {"a": 7.15, "b": 4.548, "c": 7.005}, "sites": [["Hg", "2a", 0, 0, 0], ["Hg", "2f", 0.25, 0.5, 0.3573], ["P", "2e", 0.25, 0, 0.2309], ["Br", "2f", 0.25, 0.5, 0.7526]], "relaxed_in": "r²SCAN+rVV10", "starting_structure": "a calculated one from the Alexandria database"}}, "values": {"exfoliation_energy_meV_per_Å2": 87.5, "exfoliation_energy_meV_per_atom": 356, "exfoliation_energy_without_relaxing_the_layer_meV_per_Å2": 110.8, "layer_band_gap_eV": 1.01, "layer_gap_is_direct": true, "layer_valence_top_at": "Γ", "layer_conduction_bottom_at": "Γ", "layer_band_gap_hse06_eV": 1.59, "layer_band_gap_with_spin_orbit_eV": 1.03, "layer_ionisation_energy_eV": 6.74, "layer_electron_affinity_eV": 5.73, "layer_magnetic_order": "none", "layer_thickness_between_outermost_nuclei_Å": 10.58, "layer_strain_when_freed_percent": {"least": -4.2, "greatest": 2.2}, "layer_spacing_in_the_crystal_Å": 7.0, "shortest_contact_between_layers_Å": 3.37}, "ground_state": {"method": "r²SCAN+rVV10", "program": "dft", "energy_above_hull_meV_per_atom": 22, "magnetic_order": "none"}, "notes_on_the_results": {"notes": ["Where the edges lie is less sure than the gap, since other valleys may come close.", "In HSE06, by the DFT code, at the same positions and without spin–orbit coupling, the layer's gap is 1.59 eV, direct or nearly so. The crystal's gap in HSE06 is 1.93 eV.", "In the DFT code's r²SCAN+rVV10, the layer's gap is 1.03 eV with spin–orbit coupling and 1.01 eV without.", "The shortest contact between the crystal's layers is Hg–Br, which may be partly a chemical bond, unlike those in the van der Waals crystals of our tests.", "The longer bonds between the layers would make the crystal count as three-dimensional if all were about 0.1 Å shorter, so calling it layered says little about how firmly the layers hold."]}, "run_times": {"this_property": ["r²SCAN+rVV10 single point, 6 runs (8 atoms): from 9 s (24 k-points, cell with vacuum) to 19 s (15 k-points, cell with vacuum) on 4 vCPUs, summing to 83 s.", "r²SCAN+rVV10 relaxation in a fixed cell, 4 runs (8 atoms, 20 k-points, cell with vacuum): from 6 s (3 steps) to 9 s (4 steps) on 16 vCPUs, summing to 29 s.", "r²SCAN+rVV10 relaxation in a fixed cell, 3 runs (8 atoms, 20 k-points, cell with vacuum): from 11 s (4 steps) to 37 s (5 steps) on 4 vCPUs, summing to 60 s.", "r²SCAN+rVV10 single point with band energies, 2 runs (8 atoms, bands at 57 k-points, cell with vacuum): 11 s (24 k-points) and 21 s (18 k-points) on 16 vCPUs.", "r²SCAN+rVV10 single point with band energies, 2 runs (8 atoms, bands at 8 k-points, cell with vacuum): 28 s (18 k-points) and 40 s (24 k-points) on 4 vCPUs (Intel Xeon).", "HSE06 single point with band energies (8 atoms, 18 k-points, bands at 3 k-points): 44 s on 32 vCPUs (Intel Xeon).", "HSE06 single point with band energies (8 atoms, 64 k-points, bands at 2 k-points): 37 s on 16 vCPUs (Intel Xeon).", "r²SCAN+rVV10+SOC single point with band energies (8 atoms, 15 k-points, bands at 12 k-points, cell with vacuum): 10 s on 16 vCPUs (AMD EPYC).", "Together these used 66 vCPU-minutes."]}}